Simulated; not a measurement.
{"material": "amorphous Al₀.₉Si₀.₁O₁.₁₃N₀.₂₈ on GaN", "family": "amorphous insulators on GaN and silicon carbide", "design": {"channel": "GaN", "host": "Al", "guest": "Si", "share": 0.1, "nitrogen": 0.2}, "what": "one cell of amorphous Al₀.₉Si₀.₁O₁.₁₃N₀.₂₈", "formula": "Al47N15O58Si5", "method": "Quenched from the melt with the learned potential PET-MAD, which also gave the vibrations, and relaxed with its cell in r²SCAN (our DFT code). The gap with vibrations is from one snapshot, so its difference from the gap at rest is noisy. A gap is at Γ. It passes over one filled level for every 20 anions, and up to as many empty ones that are spread over fewer than ten atoms. The optical permittivity is from r²SCAN in VASP.", "check_against_measurements": {"summary": "Barriers for holes were compared with 18 photoemission values from three groups, mostly of simple oxides on GaN. A change of insulator within one group's values was 0.63 eV off, against 1.03 eV for predicting no change, but among the metal oxides alone it was hardly better than predicting no change. Barriers for electrons failed the same check (1.6 eV off, no better than no change), and oxynitrides, the interface's own dipole and the other properties are unchecked.", "properties": {"barrier for holes": {"bar": "missed, with an error in a change of 0.63 eV, where 0.5 was allowed and predicting no change gives 1.03", "least_change_taken_as_resolved": "0.65 eV"}}, "failed": {"barrier for electrons": "an error in a change of 1.63 eV, against a bar of 0.50 and 1.60 for predicting no change"}}, "known_limit": "Against 12 measured cases on GaN and SiC, ten of this method's conduction edges were within about 0.8 eV, as often high as low. MgO's was about 3 eV too low, and that of an oxide of Al and Ti 1.5 eV too high. So a change in the barrier for electrons between insulators was no better than predicting none.", "caveats": ["By our own rule, a cell is partly crystallised if its cations' strongest Bragg peak is over half a perfect crystal's. Glassy ones have 0.15 to 0.4 of it, and some lie between.", "The hybrid's gaps of these glasses can miss those of real films by about 2 eV either way. Silica's is 9.9 eV against a measured 8.9 (Afanas'ev and Stesmans, 2000), and MgO's barriers on GaN are 2.3 eV for holes and 0.1 for electrons, against a measured 1.2 and 2.8 (Supardan and colleagues, 2019)."], "quench_ps": 13.8, "partly_crystallised": false, "gap_ev": {"r2scan": 4.025, "hse06": 4.944, "dielectric_dependent_pbe0": 6.494, "dielectric_dependent_pbe0_with_vibrations": 6.261}, "cations": {"Al": {"anions_around": 4.362, "median_bond_angstrom": 1.829}, "Si": {"anions_around": 4.0, "median_bond_angstrom": 1.671}}, "largest_force_left_ev_angstrom": 0.041, "structure_from_learned_potential": {"lattice_angstrom": [[11.329, 0.0, 0.0], [0.0, 11.329, 0.0], [0.0, 0.0, 11.329]], "sites_fractional": [["O", 0.4287, 0.9769, 0.568], ["O", 0.7167, 0.1988, 0.3995], ["O", 0.1914, 0.0068, 0.6589], ["O", 0.6587, 0.4264, 0.3597], ["Al", 0.4377, 0.0481, 0.7009], ["Al", 0.0023, 0.3036, 0.1289], ["Al", 0.6275, 0.6084, 0.9123], ["Al", 0.9467, 0.6412, 0.9199], ["O", 0.5083, 0.2788, 0.1851], ["O", 0.1973, 0.0558, 0.929], ["Al", 0.3916, 0.815, 0.8947], ["Al", 0.5669, 0.3582, 0.8966], ["Al", 0.9415, 0.9141, 0.4134], ["O", 0.1556, 0.6856, 0.5855], ["O", 0.0643, 0.6228, 0.8061], ["O", 0.7621, 0.1008, 0.8917], ["O", 0.3246, 0.7815, 0.4914], ["Al", 0.1246, 0.3798, 0.6588], ["Al", 0.1754, 0.8909, 0.277], ["Al", 0.0293, 0.6335, 0.6583], ["O", 0.0281, 0.4873, 0.5977], ["Al", 0.7936, 0.2109, 0.0012], ["Al", 0.8257, 0.1051, 0.4777], ["Al", 0.0457, 0.083, 0.9524], ["N", 0.261, 0.8004, 0.7894], ["Al", 0.4369, 0.8777, 0.4547], ["Al", 0.7976, 0.5564, 0.5604], ["Al", 0.2576, 0.3783, 0.07], ["N", 0.6666, 0.7975, 0.6632], ["O", 0.7235, 0.1581, 0.1286], ["O", 0.1474, 0.3426, 0.8086], ["N", 0.0809, 0.7024, 0.0181], ["O", 0.8806, 0.387, 0.1579], ["Al", 0.8108, 0.4618, 0.0382], ["O", 0.3708, 0.1569, 0.3355], ["Si", 0.0591, 0.2516, 0.4602], ["O", 0.7395, 0.9696, 0.5092], ["O", 0.9288, 0.482, 0.9306], ["Al", 0.4023, 0.5913, 0.9883], ["Si", 0.6349, 0.1485, 0.831], ["O", 0.4234, 0.6421, 0.662], ["N", 0.751, 0.6073, 0.015], ["O", 0.0447, 0.6357, 0.3693], ["Al", 0.7893, 0.3045, 0.6946], ["Al", 0.7104, 0.797, 0.4935], ["Al", 0.1862, 0.6852, 0.8823], ["Al", 0.2735, 0.4323, 0.4677], ["O", 0.2688, 0.2844, 0.1987], ["Al", 0.5598, 0.1569, 0.1003], ["O", 0.0699, 0.2379, 0.6059], ["O", 0.6387, 0.8177, 0.1464], ["O", 0.5777, 0.0406, 0.2436], ["O", 0.2383, 0.0209, 0.2239], ["O", 0.4139, 0.8982, 0.2978], ["O", 0.7347, 0.6301, 0.2793], ["O", 0.5283, 0.4952, 0.9723], ["N", 0.5912, 0.0584, 0.7282], ["O", 0.7739, 0.4014, 0.5785], ["Al", 0.9614, 0.1448, 0.6868], ["O", 0.0451, 0.9027, 0.2009], ["Al", 0.8895, 0.6629, 0.3244], ["Al", 0.959, 0.0322, 0.1866], ["Al", 0.2932, 0.7412, 0.6384], ["O", 0.5047, 0.7104, 0.9161], ["O", 0.9247, 0.295, 0.7729], ["O", 0.6603, 0.2846, 0.7758], ["O", 0.313, 0.7387, 0.0132], ["Al", 0.688, 0.9616, 0.6549], ["O", 0.5086, 0.6031, 0.3019], ["O", 0.2235, 0.7455, 0.2545], ["O", 0.2988, 0.5643, 0.865], ["N", 0.2784, 0.4176, 0.6288], ["N", 0.1084, 0.879, 0.4238], ["O", 0.8903, 0.7363, 0.177], ["Al", 0.5697, 0.8798, 0.2617], ["O", 0.3496, 0.1598, 0.7699], ["N", 0.8631, 0.0285, 0.3161], ["O", 0.2706, 0.5732, 0.3998], ["Al", 0.775, 0.3477, 0.4222], ["Al", 0.1833, 0.7129, 0.4225], ["O", 0.4209, 0.0719, 0.0855], ["O", 0.8523, 0.7854, 0.4186], ["Al", 0.0155, 0.3569, 0.8945], ["O", 0.8732, 0.5136, 0.4178], ["O", 0.3156, 0.2807, 0.962], ["N", 0.1287, 0.372, 0.4111], ["O", 0.5833, 0.8352, 0.4104], ["Si", 0.4, 0.2817, 0.2721], ["Al", 0.7389, 0.7047, 0.139], ["Al", 0.1943, 0.1607, 0.2711], ["O", 0.1061, 0.3765, 0.0416], ["Al", 0.0277, 0.4963, 0.4365], ["Al", 0.585, 0.6552, 0.6501], ["Al", 0.2296, 0.9662, 0.7997], ["Al", 0.3075, 0.3051, 0.802], ["O", 0.9901, 0.0553, 0.8104], ["O", 0.1373, 0.1349, 0.4179], ["N", 0.3108, 0.5312, 0.1238], ["Al", 0.7208, 0.1033, 0.2763], ["Al", 0.8712, 0.9544, 0.8751], ["O", 0.8174, 0.1665, 0.6268], ["N", 0.9414, 0.9799, 0.0274], ["Al", 0.2113, 0.6733, 0.1183], ["N", 0.6594, 0.6251, 0.5026], ["N", 0.5404, 0.1926, 0.94], ["O", 0.7226, 0.348, 0.9773], ["Si", 0.6322, 0.5654, 0.3632], ["O", 0.0511, 0.1702, 0.1957], ["Al", 0.1261, 0.0034, 0.5238], ["Al", 0.3701, 0.5102, 0.7291], ["O", 0.9572, 0.224, 0.9905], ["O", 0.4431, 0.3884, 0.7923], ["Si", 0.8097, 0.7783, 0.7332], ["Al", 0.3733, 0.1252, 0.9401], ["O", 0.92, 0.2574, 0.4291], ["O", 0.3933, 0.9698, 0.8526], ["Al", 0.3709, 0.5445, 0.2816], ["Al", 0.3961, 0.0361, 0.2339], ["Al", 0.9846, 0.821, 0.082], ["O", 0.8252, 0.9308, 0.7247], ["N", 0.8753, 0.6725, 0.6467], ["O", 0.9691, 0.0317, 0.5405], ["O", 0.6434, 0.568, 0.7638], ["O", 0.3884, 0.3955, 0.3583], ["N", 0.8684, 0.7825, 0.8748]]}, "structure_after_r2scan": {"lattice_angstrom": [[11.421, 0.222, -0.009], [0.222, 11.311, -0.029], [-0.009, -0.029, 11.273]], "sites_fractional": [["O", 0.4325, 0.9635, 0.5757], ["O", 0.7177, 0.1984, 0.4052], ["O", 0.191, 0.0105, 0.6563], ["O", 0.667, 0.4288, 0.3579], ["Al", 0.4384, 0.0435, 0.7045], ["Al", 0.0013, 0.3046, 0.1275], ["Al", 0.6217, 0.6051, 0.9139], ["Al", 0.9569, 0.6418, 0.9178], ["O", 0.5036, 0.2757, 0.1861], ["O", 0.1928, 0.0572, 0.9277], ["Al", 0.3872, 0.8149, 0.8968], ["Al", 0.5663, 0.358, 0.8974], ["Al", 0.9451, 0.9097, 0.407], ["O", 0.1579, 0.6885, 0.5855], ["O", 0.0704, 0.6246, 0.8042], ["O", 0.7633, 0.1005, 0.8928], ["O", 0.3252, 0.7804, 0.488], ["Al", 0.1251, 0.3789, 0.6569], ["Al", 0.1724, 0.8899, 0.2757], ["Al", 0.033, 0.6371, 0.6566], ["O", 0.0321, 0.4914, 0.5952], ["Al", 0.7942, 0.2123, 0.0014], ["Al", 0.8206, 0.0962, 0.4837], ["Al", 0.0428, 0.0818, 0.9511], ["N", 0.2592, 0.8034, 0.7899], ["Al", 0.4385, 0.8718, 0.454], ["Al", 0.8043, 0.5578, 0.5595], ["Al", 0.2543, 0.3789, 0.0693], ["N", 0.6671, 0.7945, 0.6693], ["O", 0.7256, 0.1615, 0.1297], ["O", 0.1452, 0.3427, 0.8071], ["N", 0.0825, 0.7018, 0.0184], ["O", 0.8802, 0.3918, 0.1558], ["Al", 0.8089, 0.465, 0.0353], ["O", 0.3643, 0.1525, 0.3327], ["Si", 0.0575, 0.2539, 0.458], ["O", 0.7361, 0.9669, 0.5133], ["O", 0.9285, 0.4866, 0.9285], ["Al", 0.3998, 0.5901, 0.9897], ["Si", 0.6357, 0.1487, 0.8312], ["O", 0.4246, 0.6404, 0.6606], ["N", 0.7399, 0.607, 0.017], ["O", 0.0482, 0.6366, 0.3639], ["Al", 0.7872, 0.3081, 0.6971], ["Al", 0.7136, 0.7957, 0.496], ["Al", 0.1881, 0.6882, 0.8822], ["Al", 0.2744, 0.4284, 0.4699], ["O", 0.2647, 0.283, 0.1975], ["Al", 0.5609, 0.1529, 0.1031], ["O", 0.0662, 0.2398, 0.6044], ["O", 0.64, 0.8252, 0.1438], ["O", 0.5829, 0.0452, 0.243], ["O", 0.2343, 0.0173, 0.2205], ["O", 0.4204, 0.8999, 0.2965], ["O", 0.733, 0.6359, 0.2804], ["O", 0.5256, 0.4932, 0.9741], ["N", 0.5896, 0.0597, 0.7299], ["O", 0.7788, 0.4043, 0.5785], ["Al", 0.9614, 0.147, 0.6853], ["O", 0.0396, 0.8987, 0.2042], ["Al", 0.8897, 0.6629, 0.3221], ["Al", 0.957, 0.0339, 0.1869], ["Al", 0.2941, 0.7444, 0.6368], ["O", 0.4996, 0.7088, 0.9174], ["O", 0.9229, 0.2957, 0.7737], ["O", 0.6589, 0.2837, 0.7751], ["O", 0.3097, 0.7383, 0.0142], ["Al", 0.6839, 0.9574, 0.6584], ["O", 0.5076, 0.5998, 0.3059], ["O", 0.2276, 0.7452, 0.2552], ["O", 0.3003, 0.5653, 0.8639], ["N", 0.2793, 0.4129, 0.6326], ["N", 0.1092, 0.8778, 0.4239], ["O", 0.888, 0.7346, 0.174], ["Al", 0.5758, 0.8863, 0.2638], ["O", 0.3505, 0.1599, 0.7704], ["N", 0.8623, 0.0277, 0.3177], ["O", 0.2715, 0.57, 0.4027], ["Al", 0.7767, 0.3438, 0.4252], ["Al", 0.1847, 0.7123, 0.4213], ["O", 0.4218, 0.0718, 0.0835], ["O", 0.8544, 0.7862, 0.4184], ["Al", 0.0143, 0.3571, 0.8928], ["O", 0.8784, 0.523, 0.4174], ["O", 0.3156, 0.283, 0.9596], ["N", 0.1325, 0.3698, 0.4132], ["O", 0.5874, 0.835, 0.4109], ["Si", 0.3947, 0.2771, 0.271], ["Al", 0.737, 0.7066, 0.1377], ["Al", 0.1913, 0.1603, 0.27], ["O", 0.1038, 0.3749, 0.0411], ["Al", 0.0313, 0.4988, 0.4332], ["Al", 0.5868, 0.6536, 0.6522], ["Al", 0.2283, 0.9698, 0.7983], ["Al", 0.3077, 0.3086, 0.7974], ["O", 0.9877, 0.0537, 0.8081], ["O", 0.134, 0.133, 0.4162], ["N", 0.3097, 0.5286, 0.1252], ["Al", 0.7225, 0.1073, 0.2775], ["Al", 0.8713, 0.9567, 0.8754], ["O", 0.8175, 0.1701, 0.6267], ["N", 0.9422, 0.9814, 0.0272], ["Al", 0.211, 0.6722, 0.1195], ["N", 0.6627, 0.6263, 0.5042], ["N", 0.5429, 0.1933, 0.9425], ["O", 0.7247, 0.3507, 0.9739], ["Si", 0.6354, 0.5681, 0.3632], ["O", 0.0484, 0.1692, 0.1952], ["Al", 0.1231, 0.0036, 0.5224], ["Al", 0.3722, 0.5096, 0.7278], ["O", 0.9561, 0.2249, 0.9897], ["O", 0.444, 0.3859, 0.7922], ["Si", 0.8098, 0.777, 0.7384], ["Al", 0.3787, 0.1294, 0.9379], ["O", 0.9222, 0.2681, 0.4211], ["O", 0.3929, 0.9687, 0.8535], ["Al", 0.3728, 0.5411, 0.284], ["Al", 0.389, 0.0327, 0.2283], ["Al", 0.9803, 0.8201, 0.0809], ["O", 0.8224, 0.9281, 0.7272], ["N", 0.8773, 0.6732, 0.6484], ["O", 0.9673, 0.0322, 0.5404], ["O", 0.6408, 0.5623, 0.7655], ["O", 0.3879, 0.3898, 0.3598], ["N", 0.8713, 0.7825, 0.8797]]}, "run_times": ["r²SCAN and HSE06 on the channel's crystal in our DFT code (4 atoms): 11 s on 16 vCPUs (Intel Xeon).", "melt, quench and vibrations of the glass with PET-MAD, 6 runs (125 atoms): 1,931 to 3,127 s each on 4 vCPUs (AMD EPYC).", "r²SCAN relaxation of the glass in our DFT code, 6 runs (125 atoms): 85 to 412 s each on 16 vCPUs (AMD EPYC, Intel Xeon).", "levels of the glass in our DFT code, once with HSE06 and twice with dielectric-dependent PBE0, 6 runs (125 atoms): 119 to 422 s each on 16 vCPUs (AMD EPYC, Intel Xeon).", "melt and quench of the insulator on the channel with PET-MAD, 10 runs (316 atoms): 1,594 to 2,667 s each on 16 vCPUs (AMD EPYC).", "r²SCAN relaxation of the stack in our DFT code, 10 runs (406 atoms): 342 to 750 s each on 16 vCPUs (AMD EPYC, Intel Xeon)."]}